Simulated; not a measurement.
{"formula": "LiMgScF6", "space_group": "P4_2nm", "property": "relaxed structure and formation energy", "method": {"name": "r²SCAN", "program": "dft", "known_error": "On oxides and halides in our tests, it missed measured formation enthalpies by 0.07 eV per atom and volumes by 1% on average. Its competing phases and elements may have used any of our builds. Put on one zero, their energies agreed within 0.13 meV per atom in nine of ten, but about one magnetic run in fifty ended in another state."}, "notes": ["A learned potential took the relaxation's first steps, and DFT finished it. No distortion of lower symmetry was looked for, except any that an order of spins or orbitals brings, so the crystal may be unstable against one.", "The hull is built from a list of measured and predicted phases of these elements, in the same method. Most of those were relaxed by a learned potential and then loosely by DFT, which in a few left the potential's cell as it was.", "In our tests the cohesive energies of 22 transition metals missed by 0.4 eV per atom on average, and a compound carries its elements' errors in proportion.", "A label such as F1 counts that element's sites, in the structure's order.", "The formation energy is relative to bcc Li, hcp Mg, hcp Sc (ferromagnetic in r²SCAN, unlike the real metal; the moments lower that metal by about 40 meV per Sc atom) and F₂ molecules.", "Our list of phases has no other structure of this formula, so none was compared.", "The gap of a halide in r²SCAN is typically 25 to 35% too narrow, by our tests."], "values": {"formation_energy_eV_per_atom": -3.874, "energy_above_hull_meV_per_atom": 7, "cohesive_energy_eV_per_atom": 5.27, "band_gap_eV": 7.32, "gap_is_direct": true, "least_direct_gap_eV": 7.32, "density_g_per_cm3": 3.09, "volume_Å3_per_atom": 11.35, "magnetic_order": "none", "dimensions_of_bonding": 3, "is_polar": true, "nearest_neighbours_Å": {"Mg–F": 1.98, "Sc–F": 2.02, "Li–F": 2.03}, "neighbours": {"Li": "6 F (2 at 2.03, 2 at 2.04 and 2 at 2.08 Å) [LiF₆ octahedron, angles 80 to 100°]", "Mg": "6 F (4 at 1.98 and 2 at 2.01 Å) [MgF₆ octahedron, angles 80 to 99°]", "Sc": "6 F (4 at 2.02 and 2 at 2.03 Å) [ScF₆ octahedron, angles 79 to 99°]", "F1": "1 Mg at 2.01 Å, 1 Sc at 2.03 Å and 1 Li at 2.03 Å", "F2": "1 Mg at 1.98 Å, 1 Sc at 2.02 Å and 1 Li at 2.04 Å", "F3": "1 Mg at 1.98 Å, 1 Sc at 2.02 Å and 1 Li at 2.08 Å"}, "shortest_distances_of_other_pairs_Å": {"Li–Mg": 3.05, "Li–Sc": 3.09, "Mg–Sc": 3.1}, "lowest_mixture_of_other_formulas": [{"formula": "LiScF4", "space_group": "I4_1/a", "share_of_atoms": 0.667, "formation_energy_eV_per_atom": -3.904, "structure_is_from": "the Materials Project"}, {"formula": "MgF2", "space_group": "P4_2/mnm", "share_of_atoms": 0.333, "formation_energy_eV_per_atom": -3.835, "structure_is_from": "the Materials Project"}], "energy_above_that_mixture_meV_per_atom": 7}, "structure": {"cell": {"a": 4.704, "c": 9.235}, "sites": [["Li", "2a", 0, 0, 0], ["Mg", "2a", 0, 0, 0.3302], ["Sc", "2a", 0, 0, 0.6659], ["F", "4c", 0.1941, 0.1941, 0.4964], ["F", "4c", 0.1966, 0.1966, 0.1693], ["F", "4c", 0.2022, 0.2022, 0.8284]], "relaxed_in": "r²SCAN", "before_relaxation": {"source": "a calculated one from the Alexandria database", "space_group": "P4_2nm", "cell": {"a": 4.777, "c": 9.368}, "sites": [["Li", "2a", 0, 0, 0], ["Mg", "2a", 0, 0, 0.3305], ["Sc", "2a", 0, 0, 0.6663], ["F", "4c", 0.1923, 0.1923, 0.4974], ["F", "4c", 0.1979, 0.1979, 0.1705], ["F", "4c", 0.2021, 0.2021, 0.8273]]}}, "notes_on_the_results": {"notes": ["Through its 6 F, Li shares edges with 1 Mg and 1 Sc, and corners with 4 Mg and 4 Sc. Through its 6 F, Mg shares edges with 1 Li and 1 Sc, and corners with 4 Li and 4 Sc. Through its 6 F, Sc shares edges with 1 Li and 1 Mg, and corners with 4 Li and 4 Mg.", "No moments survive from a start with parallel spins.", "The band gap is direct, at Γ."]}, "run_times": {"relaxation_and_ground_state": ["The learned potential PET-MAD, first guess at the structure, which DFT may not use (18 atoms): 12 s on 4 vCPUs (AMD EPYC).", "r²SCAN single point, 2 runs (18 atoms): 27 s (75 k-points, spin-polarised) and 41 s (192 k-points) on 4 vCPUs (Intel Xeon).", "r²SCAN relaxation (18 atoms, 75 k-points, 4 steps): 23 s on 4 vCPUs (Intel Xeon).", "r²SCAN single point with band energies (18 atoms, 75 k-points, bands at 58 k-points): 6 s on 16 vCPUs (Intel Xeon).", "r²SCAN single point with band energies (18 atoms, 75 k-points, bands at 3 k-points): 14 s on 4 vCPUs (Intel Xeon).", "Together these used 9.4 vCPU-minutes."]}}